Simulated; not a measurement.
{"formula": "La2Ni4Sb3P", "space_group": "P-4m2", "property": "optical response and colour of a metal", "method": {"name": "r²SCAN", "program": "dft", "known_error": "In our tests on 21 metals, its reflectance near 633 nm missed the measured one by 4 percentage points in the median, but by 19 to 28 in copper, TiN and AuAl₂, and in an earlier test by 38 in VN."}, "notes": ["The spectrum is that of independent particles, without local fields or spin–orbit coupling. The free electrons' damping isn't calculated, but taken as 0.1 eV. The transitions between bands are smeared by 0.1 eV, and their lifetimes, which would smooth peaks and dips, are left out.", "A reflectance is a flat surface's at normal incidence, and the colour is that of its mirror reflection in daylight. They and ε are means over polarisations. The film is free-standing and has that mean ε, and the sunlight is AM1.5G. The sphere is far smaller than the wavelength, and a value for a range is a mean over photon energy. The dip is the lowest clear local minimum from 390 to 750 nm, and its place is only rough.", "r²SCAN misplaces the f levels of La, so the transitions from or to them are unreliable.", "The lowest plasmon is taken as the first energy at which ε₁ rises through zero with an ε₂ under 2, or under 5 if that zero is sharp. The strongest peak of energy loss can lie far higher. Over 8 eV ε₁ often grazes zero, so the plasmon can be many eV wide, and another zero could have counted. Its energy hasn't been tested against measurement."], "structure": {"cell": {"a": 4.42, "c": 9.799}, "sites": [["La", "2g", 0, 0.5, 0.2536], ["Ni", "1a", 0, 0, 0], ["Ni", "1b", 0.5, 0.5, 0], ["Ni", "2g", 0, 0.5, 0.6072], ["Sb", "1c", 0.5, 0.5, 0.5], ["Sb", "2g", 0, 0.5, 0.8696], ["P", "1d", 0, 0, 0.5]], "relaxed_in": "r²SCAN", "starting_structure": "a calculated one from the Alexandria database"}, "values": {"unscreened_plasma_energy_of_free_electrons_eV": 3.53, "least_unscreened_plasma_energy_over_polarisations_eV": 2.5, "polarisation_of_plasmon_and_onset": "across c", "lowest_plasmon_eV": 15.45, "interband_onset_eV": null, "reflectance_percent": {"450 nm": 42, "550 nm": 48, "633 nm": 49, "650 nm": 48}, "permittivity_at_633_nm": {"ε1": 2.4, "ε2": 17}, "dip_in_reflectance": {"wavelength_nm": 390, "reflectance_percent": 38}, "interband_ε2": {"0.5 eV": 60, "0.75 eV": 43, "1 eV": 27, "1.25 eV": 19, "1.5 eV": 17, "2 eV": 17, "3 eV": 10, "5 eV": 8.0}, "colour_CIELAB": {"L*": 75, "a*": -2, "b*": 6, "C*": 6}, "sunlight_absorbed_by_an_opaque_piece_percent": 47, "daylight_through_a_10_nm_film_percent": 29, "width_of_hyperbolic_range_eV": 0.0, "absorption_of_a_small_sphere_in_water_um2_per_um3": {"400 to 700 nm": 17, "700 to 1350 nm": 7.1}, "mean_interband_ε2_from_800_to_2500_nm": 31}, "ground_state": {"method": "r²SCAN", "program": "dft", "energy_above_hull_meV_per_atom": 73, "magnetic_order": "none"}, "notes_on_the_results": {"notes": ["The free electrons' plasma energy is 3.53 eV (3.9 across c and 2.5 along c). The plasmon is given for light polarised across c, where the crystal conducts best. That polarisation's ε₁ first rises through zero at 1.38 eV, but with an ε₂ of 19 that is too damped to count as a plasmon. The lowest zero that is sharp, or has little loss, is the plasmon at 15.45 eV.", "Up to 8 eV, the mean ε₂ of the transitions between bands has local peaks of 13 at 3.9 eV and 10 at 5.5 eV. For light polarised across c, the ε₂ of the transitions between bands is already over 1 at 0.3 eV, the lowest energy that is looked at, so no onset is given. A clear window, in which it stays under 1 just above the plasmon, is looked for only where the plasmon lies under 5 eV.", "At 633 nm, depending on the polarisation, it reflects 51% across c and 45% along c, a contrast of 6 points.", "The absorption of a small sphere of it in water has no strong, clear peak between 0.5 and 5 eV, but rises to 53 μm² per μm³ by 5 eV. The sphere's plasmon needs ε₁ near −3.5 and a small ε₂.", "From 2.13 eV to 2.69 eV, ε₁ is negative for one polarisation and positive for another, and that is the widest of several such stretches. But to count as hyperbolic it has to be larger in size than ε₂ in both, and no such range is 0.05 eV wide. Within that stretch it comes nearest at 2.44 eV, where ε is −0.98 + 14i across c and 3.6 + 13i along c."]}, "run_times": {"this_property": ["r²SCAN single point with independent-particle optics (10 atoms, 294 k-points, 147-point k-mesh for the optics, 173 bands, k·p interpolation between the k-points): 2.5 min on 4 vCPUs (AMD EPYC)."]}}